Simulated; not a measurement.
{"formula": "Ba3Cr2PuO9", "space_group": "P-3m1", "property": "band gap", "method": {"name": "HSE06, without phonons or spin–orbit coupling", "program": "dft", "known_error": "In our tests on 44 magnetic insulators of 3d metals, HSE06 missed the measured gap, mostly an edge of absorption, by 0.7 eV on average, and was usually too wide."}, "notes": ["Whether the gap is direct is judged in the zone of the magnetic cell, which is twice as large as the crystal's primitive cell and folds its bands.", "Spin–orbit coupling, which is left out, may narrow this gap, as it does those of UO₃'s forms by 0.4 to 1.0 eV (Wei et al., 2025).", "Without it, HSE06's gaps for four of those are 0.3 to 1.3 eV wider than the measured ones.", "HSE06 with spin–orbit coupling isn't set up here for magnets.", "The remaining notes are on the crystal's structure and ground state.", "r²SCAN+U can choose the wrong magnetic order, or give one to a crystal that really has none."], "caution": "The crystal's structure or ground state is in some doubt; see the notes after the results.", "structure": {"cell": {"a": 5.746, "c": 7.091}, "sites": [["Ba", "1a", 0, 0, 0], ["Ba", "2d", "1/3", "2/3", 0.313], ["Cr", "2d", "1/3", "2/3", 0.8476], ["Pu", "1b", 0, 0, 0.5], ["O", "3e", 0.5, 0, 0], ["O", "6i", 0.1685, 0.8315, 0.6685]], "relaxed_in": "r²SCAN+U (U = 1 eV on Cr)", "starting_structure": "a calculated one from the Alexandria database"}, "values": {"band_gap_eV": 2.28, "gap_type": "direct", "least_direct_gap_eV": 2.28, "band_gap_with_spin_orbit_eV": null, "sizes_of_the_largest_moments_within_atomic_spheres_μB": {"Cr": 2.41}}, "ground_state": {"method": "r²SCAN+U", "program": "dft", "energy_above_hull_meV_per_atom": 44, "band_gap_eV": 0.92, "magnetic_order": "antiferromagnetic"}, "notes_on_the_results": {"notes": ["The remaining notes are on the crystal's structure and ground state.", "In its magnetic order, a distortion strains the crystal by up to 0.3%, which is averaged out in the structure that is given."]}, "run_times": {"this_property": ["HSE06 single point with band energies (30 atoms, 18 k-points, bands at 8 k-points, spin-polarised): 14 min on 16 vCPUs (Intel Xeon)."]}}